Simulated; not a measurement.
{"formula": "Sr2Mo2O5N", "space_group": "Pmmm", "property": "magnetic moments under pressure", "method": {"name": "r²SCAN+U (U = 2.7 eV on Mo), from cells of slightly less and more volume with the shape and atoms relaxed, at 0 K", "program": "dft", "known_error": "In our tests of r²SCAN on three strongly magnetic metals, the net moment's fall with pressure was within 12% of the measured one in two of them, but three times too small in YFe₂, and in 29 crystals whose d ln m/d ln V was 1 or more, another meta-GGA found no magnetic order in half, and typically differed by a factor of two in the rest."}, "notes": ["The remaining notes are on the crystal's structure and ground state.", "r²SCAN+U can choose the wrong magnetic order, or give one to a crystal that really has none."], "caution": "Some of these results are doubtful; see the notes after them.", "values": {"log_moment_slope_with_log_volume": null, "hydrostatic_bulk_modulus_GPa": null}, "structure": {"cell": {"a": 3.941, "b": 4.059, "c": 7.982}, "sites": [["Sr", "2q", 0, 0, 0.257], ["Mo", "1f", 0.5, 0.5, 0], ["Mo", "1h", 0.5, 0.5, 0.5], ["O", "1b", 0.5, 0, 0], ["O", "1d", 0.5, 0, 0.5], ["O", "1e", 0, 0.5, 0], ["O", "2t", 0.5, 0.5, 0.2482], ["N", "1g", 0, 0.5, 0.5]], "relaxed_in": "r²SCAN+U (U = 2.7 eV on Mo)", "starting_structure": "a calculated one from the Open Quantum Materials Database"}, "ground_state": {"method": "r²SCAN+U", "program": "dft", "energy_above_hull_meV_per_atom": 60, "magnetic_order": "antiferromagnetic"}, "notes_on_the_results": {"notes": ["Under pressure the cell's shape doesn't follow smoothly, so the numbers that follow may be far off, and don't count as results. With 2% less and more volume (steps of 0.02 in ln V), and the shape and atoms relaxed, in the same magnetic order, the pressure changes by +3.98 and −3.62 GPa, which is a bulk modulus of 190 GPa. Each 1% of volume changes a by 0.20%, b by 0.39% and c by 0.41%. The integral of the spin density's size, which is 0.34 μB per atom, changes by −2.46% when squeezed and by +2.53% when stretched, so d ln m/d ln V is 1.25.", "The remaining notes are on the crystal's structure and ground state.", "Another structure of this formula, one from OQMD in space group P4/mmm, lies 52 meV per atom below the crystal.", "The crystal comes out as a metal with its U, which suits insulators: a U favours moments, and an order of charges or orbitals that would open a gap can be missed."]}, "run_times": {"this_property": ["r²SCAN+U relaxation in a fixed cell, 8 runs (20 atoms, 350 k-points, spin-polarised): from 20 s to 97 s (both of those: 4 steps) on 16 vCPUs, summing to 7.1 min."]}}